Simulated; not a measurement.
{"formula": "La4AgC", "space_group": "C2/c", "property": "relaxed structure and formation energy", "method": {"name": "r²SCAN", "program": "dft", "known_error": "On alloys and other crystals with few anions or none in our tests, it missed measured formation enthalpies by 0.05 eV per atom and volumes by 1.5% on average. Its competing phases and elements may have used any of our builds. Put on one zero, their energies agreed within 0.13 meV per atom in nine of ten, but about one magnetic run in fifty ended in another state."}, "notes": ["The hull is built from a list of measured and predicted phases of these elements, in the same method. Most of those were relaxed by a learned potential and then loosely by DFT, which in a few left the potential's cell as it was.", "In our tests the cohesive energies of 22 transition metals missed by 0.4 eV per atom on average, and a compound carries its elements' errors in proportion.", "The states at the Fermi level are averaged over about 0.1 eV.", "A label such as La1 counts that element's sites, in the structure's order.", "The formation energy is relative to double hcp La, fcc Ag and graphite.", "Our list of phases has no other structure of this formula, so none was compared.", "r²SCAN can give a metal moments that are too large, or that the real one lacks, and can choose the wrong order."], "caution": "Some of these results are doubtful; see the notes after them.", "structure": {"cell": {"a": 14.721, "b": 6.536, "c": 7.506, "beta": 106.97}, "sites": [["La", "8f", 0.0939, 0.0946, 0.947], ["La", "8f", 0.1843, 0.4341, 0.6577], ["Ag", "4e", 0, 0.3655, 0.25], ["C", "4c", 0.25, 0.25, 0]], "relaxed_in": "r²SCAN", "before_relaxation": {"source": "a calculated one from the Alexandria database", "space_group": "C2/c", "cell": {"a": 15.224, "b": 6.424, "c": 7.235, "beta": 106.48}, "sites": [["La", "8f", 0.0954, 0.0968, 0.9646], ["La", "8f", 0.1871, 0.4287, 0.6591], ["Ag", "4e", 0, 0.3859, 0.25], ["C", "4c", 0.25, 0.25, 0]]}}, "values": {"formation_energy_eV_per_atom": -0.131, "energy_above_hull_meV_per_atom": 71, "cohesive_energy_eV_per_atom": 4.5, "band_gap_eV": 0.0, "states_at_fermi_level_per_eV_per_atom": 0.78, "unenhanced_sommerfeld_coefficient_mJ_per_K2_per_mol_of_atoms": 1.85, "density_g_per_cm3": 6.5, "volume_Å3_per_atom": 28.78, "magnetic_order": "ferromagnetic", "kind_of_order_is_decided_in_this_method": false, "net_moment_μB_per_formula_unit": 1.21, "dimensions_of_bonding": 3, "is_polar": false, "nearest_neighbours_Å": {"La–C": 2.44, "La–Ag": 3.26}, "neighbours": {"La1": "1 C at 2.44 Å, 9 La at 3.33 to 3.95 Å and 3 Ag (1 at 3.46, 1 at 3.47 and 1 at 3.92 Å)", "La2": "2 C at 2.70 and 2.74 Å (132° apart), 2 Ag at 3.26 and 3.48 Å and 9 La at 3.54 to 3.87 Å", "Ag": "10 La (8 at 3.26 to 3.48 and 2 at 3.92 Å)", "C": "6 La (2 at 2.44, 2 at 2.70 and 2 at 2.74 Å) [CLa₆ octahedron, uneven bonds]"}, "lowest_mixture_of_other_formulas": [{"formula": "La2Ag", "space_group": "Pnma", "share_of_atoms": 0.5, "formation_energy_eV_per_atom": -0.181, "structure_is_by_analogy": true}, {"formula": "La2C", "space_group": "R-3m", "share_of_atoms": 0.5, "formation_energy_eV_per_atom": -0.223, "structure_is_by_analogy": true}], "energy_above_that_mixture_meV_per_atom": 71}, "notes_on_the_results": {"notes": ["DFT reaches this structure both by itself and after a learned potential has taken the relaxation's first steps. No distortion of lower symmetry was looked for, except any that an order of spins or orbitals brings, so the crystal may be unstable against one.", "A rougher run with slight opposed spins ended close enough in energy to parallel spins that those may not be the lowest, so the kind of order isn't decided."]}, "run_times": {"relaxation_and_ground_state": ["The learned potential PET-MAD, first guess at the structure, which DFT may not use (12 atoms): 16 s on 4 vCPUs (AMD EPYC).", "r²SCAN single point, 3 runs (12 atoms): from 24 s (96 k-points, light settings) to 57 s (36 k-points, spin-polarised) on 4 vCPUs (Intel Xeon), summing to 2.1 min.", "r²SCAN single point, 9 runs: from 17 s (12 atoms, 300 k-points) to 63 s (24 atoms, 48 k-points, spin-polarised, light settings) on 16 vCPUs, summing to 5.7 min.", "r²SCAN relaxation, 3 runs (12 atoms): from 17 s (120 k-points, 8 steps) to 45 s (120 k-points, spin-polarised, 8 steps) on 16 vCPUs (AMD EPYC), summing to 1.7 min.", "r²SCAN single point with band energies (12 atoms, 280 k-points, bands at 218 k-points, spin-polarised): 70 s on 16 vCPUs (AMD EPYC).", "Together these used 2.4 vCPU-hours."]}}